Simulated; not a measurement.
{"material": "monolayer WSe₂ on NiTe₂", "family": "contacts to monolayer semiconductors", "design": {"channel": "WSe2", "contact": "NiTe2", "face": null}, "system": "monolayer WSe₂ on NiTe₂", "channel": "WSe₂", "contact": "NiTe₂", "contact_structure": "1T", "contact_face": "(0001)", "method": "One unstrained sheet on a slab of the contact, relaxed in r²SCAN+rVV10 by our DFT code, with 0.1 eV of Gaussian smearing, from a structure that the learned potential PET-MAD had chosen and relaxed. The free sheet's HSE06 band edges, with spin–orbit shifts from r²SCAN in VASP, are placed by the electrostatic potential at the sheet's innermost atoms. The values are the cells' weighted mean.", "check_against_measurements": {"summary": "Against published spectra of 18 monolayers on clean conductors (such as those of Bruix et al.), hole barriers were 0.20 eV off (root mean square, and 0.64 at worst), and the change from one channel to another 0.13 eV off, while three monolayer transistors' electron barriers (Xing et al. and Liu et al.) were 0.16 to 0.63 eV under the calculated ones. The change from one contact to another is much less sure: in those spectra it was 0.23 eV off, no better than predicting no change (0.20), and in devices, mostly of thicker flakes that were calculated as one sheet, it was 0.34 eV off against 0.42, a gain that rests on one laboratory's series, with only 5 of 14 large calculated changes measured at half their size or more. One more measured contact gave no result, as its relaxation didn't settle. A later comparison, with one spectrum each of MoSSe, WSSe, PtTe₂, phosphorene, arsenene and PbI₂ (such as that of Sakano et al.), was worse: their hole barriers were 0.38 eV off (0.73 for phosphorene), and a change of channel 0.41 eV, against 0.73 for predicting none. Beyond those, only the dichalcogenides of Mo and W, PtSe₂, InSe and GaSe were compared. The other properties, the metallic compounds and most of the other contacts weren't.", "properties": {"electron barrier": {"bar": "missed, with an error of 0.23 eV in a change of contact in spectra, against 0.20 for predicting no change, though it met the bar in devices and, over all the spectra, for a change of channel", "least_change_taken_as_resolved": "0.45 eV"}, "hole barrier": {"bar": "missed, with an error of 0.23 eV in a change of contact in spectra, against 0.20 for predicting no change, though it met the bar in devices and, over all the spectra, for a change of channel", "least_change_taken_as_resolved": "0.45 eV"}}, "failed": {"a barrier's change between two contacts, against spectra": "an error in a change of 0.23 eV, against a bar of 0.40 and 0.20 for predicting no change, though it beat that against devices"}}, "limits": "This is an ideal, clean and static contact to an undoped sheet, unlike a metal that is evaporated straight onto one. The free sheet's edges are moved rigidly, which leaves out the contact's screening of the gap and the mixing of their states. Barriers read from transistors can be far lower. Only pure Fe, Co and Ni have spin, and no charge density wave is looked for. The sheet can shift one thin slab's work function by up to about 0.3 eV.", "definitions": "The electron barrier is the sheet's conduction edge less the Fermi level, and the hole barrier the Fermi level less its valence edge. The spacing is between the two facing planes of atoms. The work of separation parts the two without letting either relax.", "free_sheet": {"structure": "2H", "lattice_A": [3.299, 3.299], "ionisation_energy_eV": 5.229, "electron_affinity_eV": 3.48}, "values": {"electron_barrier_eV": 1.064, "hole_barrier_eV": 0.685, "work_function_of_slab_underside_eV": 4.665, "vacuum_level_change_on_adding_sheet_eV": -0.109, "rigid_work_of_separation_J_per_m2": 0.295, "spacing_between_outer_planes_A": 3.563}, "cells": [{"contact_thickness": "2 layers", "contact_strains": [-0.0108, -0.0108], "area_A2": 37.7, "weight": 0.733, "values": {"electron_barrier_eV": 1.079, "hole_barrier_eV": 0.671, "work_function_of_slab_underside_eV": 4.666, "vacuum_level_change_on_adding_sheet_eV": -0.096, "rigid_work_of_separation_J_per_m2": 0.293, "spacing_between_outer_planes_A": 3.586}, "largest_force_eV_per_A": 0.005, "structure_from_learned_potential": {"cell_A": [[6.598, 0.0, 0.0], [-3.299, 5.714, 0.0], [0.0, 0.0, 29.072]], "symbols": ["W", "Se", "Se", "W", "Se", "Se", "W", "Se", "Se", "W", "Se", "Se", "Te", "Te", "Te", "Ni", "Ni", "Ni", "Te", "Te", "Te", "Te", "Te", "Te", "Ni", "Ni", "Ni", "Te", "Te", "Te"], "positions_A": [[-0.261, 0.734, 20.405], [-0.261, 2.64, 22.072], [-0.261, 2.634, 18.741], [-1.909, 3.596, 20.407], [-1.908, 5.5, 22.072], [-1.901, 5.499, 18.739], [3.039, 0.739, 20.406], [3.037, 2.645, 22.072], [3.036, 2.65, 18.746], [1.384, 3.598, 20.406], [1.388, 5.5, 22.072], [1.388, 5.501, 18.733], [-0.001, -0.003, 15.215], [3.326, 1.884, 15.201], [0.021, 3.827, 15.212], [1.112, 1.901, 13.875], [-2.185, 3.807, 13.871], [4.415, -0.005, 13.845], [-1.081, 1.909, 12.541], [2.217, 3.799, 12.54], [2.207, -0.0, 12.542], [0.0, 0.0, 9.671], [3.299, 1.904, 9.671], [0.0, 3.809, 9.671], [1.1, 1.904, 8.357], [-2.199, 3.809, 8.357], [4.398, 0.0, 8.357], [-1.1, 1.904, 7.0], [2.199, 3.809, 7.0], [2.199, 0.0, 7.0]]}, "structure_after_dft": {"cell_A": [[6.598, 0.0, 0.0], [-3.299, 5.714, 0.0], [0.0, 0.0, 29.072]], "symbols": ["W", "Se", "Se", "W", "Se", "Se", "W", "Se", "Se", "W", "Se", "Se", "Te", "Te", "Te", "Ni", "Ni", "Ni", "Te", "Te", "Te", "Te", "Te", "Te", "Ni", "Ni", "Ni", "Te", "Te", "Te"], "positions_A": [[-0.264, 0.738, 20.378], [-0.265, 2.644, 22.044], [-0.266, 2.639, 18.714], [-1.912, 3.6, 20.38], [-1.912, 5.504, 22.044], [-1.908, 5.504, 18.712], [3.035, 0.746, 20.379], [3.033, 2.651, 22.044], [3.031, 2.656, 18.72], [1.38, 3.602, 20.379], [1.384, 5.505, 22.044], [1.382, 5.506, 18.707], [-0.009, -0.006, 15.133], [3.318, 1.875, 15.118], [0.023, 3.818, 15.129], [1.109, 1.896, 13.797], [-2.188, 3.802, 13.802], [4.411, -0.01, 13.768], [-1.086, 1.902, 12.494], [2.213, 3.796, 12.492], [2.204, -0.009, 12.496], [0.0, 0.0, 9.751], [3.299, 1.904, 9.751], [0.0, 3.809, 9.751], [1.1, 1.904, 8.455], [-2.199, 3.809, 8.455], [4.398, 0.0, 8.455], [-1.1, 1.904, 7.112], [2.199, 3.809, 7.112], [2.199, 0.0, 7.112]]}}, {"contact_thickness": "2 layers", "contact_strains": [0.0296, 0.0296], "area_A2": 122.51, "weight": 0.267, "values": {"electron_barrier_eV": 1.025, "hole_barrier_eV": 0.724, "work_function_of_slab_underside_eV": 4.662, "vacuum_level_change_on_adding_sheet_eV": -0.145, "rigid_work_of_separation_J_per_m2": 0.3, "spacing_between_outer_planes_A": 3.5}, "largest_force_eV_per_A": 0.004, "structure_from_learned_potential": {"cell_A": [[-3.299, 11.427, 0.0], [-8.247, -8.57, 0.0], [0.0, 0.0, 28.57]], "symbols": ["W", "Se", "Se", "W", "Se", "Se", "W", "Se", "Se", "W", "Se", "Se", "W", "Se", "Se", "W", "Se", "Se", "W", "Se", "Se", "W", "Se", "Se", "W", "Se", "Se", "W", "Se", "Se", "W", "Se", "Se", "W", "Se", "Se", "W", "Se", "Se", "Te", "Te", "Te", "Te", "Te", "Te", "Te", "Te", "Te", "Ni", "Ni", "Ni", "Ni", "Ni", "Ni", "Ni", "Ni", "Ni", "Te", "Te", "Te", "Te", "Te", "Te", "Te", "Te", "Te", "Te", "Te", "Te", "Te", "Te", "Te", "Te", "Te", "Te", "Ni", "Ni", "Ni", "Ni", "Ni", "Ni", "Ni", "Ni", "Ni", "Te", "Te", "Te", "Te", "Te", "Te", "Te", "Te", "Te"], "positions_A": [[-7.712, -6.438, 19.872], [-7.711, -4.539, 21.545], [-7.699, -4.528, 18.212], [-9.359, -3.584, 19.881], [-9.366, -1.685, 21.555], [-9.345, -1.68, 18.222], [-11.009, -0.728, 19.881], [-11.013, 1.178, 21.547], [-11.009, 1.174, 18.214], [-6.057, -3.582, 19.89], [-6.058, -1.683, 21.57], [-6.049, -1.67, 18.243], [-7.71, -0.731, 19.904], [-7.72, 1.179, 21.567], [-7.708, 1.164, 18.239], [-9.365, 2.128, 19.886], [-9.365, 4.038, 21.543], [-9.358, 4.026, 18.209], [-4.41, -0.718, 19.907], [-4.41, 1.188, 21.569], [-4.424, 1.184, 18.242], [-6.07, 2.133, 19.904], [-6.067, 4.045, 21.555], [-6.069, 4.025, 18.221], [-7.715, 4.989, 19.88], [-7.706, 6.891, 21.549], [-7.703, 6.898, 18.217], [-1.113, -0.719, 19.881], [-1.11, 1.184, 21.545], [-1.123, 1.187, 18.21], [-2.767, 2.138, 19.888], [-2.765, 4.041, 21.549], [-2.768, 4.039, 18.215], [-4.418, 4.99, 19.881], [-4.412, 6.894, 21.547], [-4.412, 6.894, 18.212], [-6.059, 7.851, 19.883], [-6.052, 9.751, 21.557], [-6.067, 9.765, 18.225], [-2.21, 7.643, 14.78], [-4.924, 4.769, 14.782], [-1.091, 3.802, 14.774], [-7.691, 1.945, 14.765], [-3.811, 0.937, 14.762], [0.012, 0.009, 14.77], [-6.626, -1.912, 14.76], [-6.052, 8.548, 14.776], [-8.807, 5.714, 14.77], [-2.737, 5.405, 13.525], [-5.475, 2.543, 13.53], [-1.635, 1.586, 13.502], [-8.254, -0.299, 13.528], [-4.401, -1.284, 13.529], [-3.855, 9.209, 13.518], [-7.15, -4.129, 13.504], [-6.593, 6.336, 13.52], [-9.343, 3.5, 13.5], [-8.792, -2.522, 12.274], [-3.283, 3.185, 12.274], [-7.692, -6.344, 12.25], [-6.043, 0.321, 12.288], [-2.207, -0.636, 12.27], [-9.905, 1.277, 12.269], [-4.943, -3.501, 12.272], [-4.395, 6.984, 12.276], [-7.132, 4.118, 12.271], [-2.199, 7.618, 9.505], [-4.948, 4.761, 9.505], [-1.1, 3.809, 9.505], [-7.697, 1.904, 9.505], [-3.849, 0.952, 9.505], [0.0, 0.0, 9.505], [-6.598, -1.904, 9.505], [-6.048, 8.57, 9.505], [-8.797, 5.714, 9.505], [-2.749, 5.396, 8.272], [-5.498, 2.539, 8.272], [-1.649, 1.587, 8.272], [-8.247, -0.317, 8.272], [-4.398, -1.27, 8.272], [-3.849, 9.205, 8.272], [-7.147, -4.126, 8.272], [-6.598, 6.348, 8.272], [-9.346, 3.492, 8.272], [-8.797, -2.539, 7.0], [-3.299, 3.174, 7.0], [-7.697, -6.348, 7.0], [-6.048, 0.317, 7.0], [-2.199, -0.635, 7.0], [-9.896, 1.27, 7.0], [-4.948, -3.492, 7.0], [-4.398, 6.983, 7.0], [-7.147, 4.126, 7.0]]}, "structure_after_dft": {"cell_A": [[-3.299, 11.427, 0.0], [-8.247, -8.57, 0.0], [0.0, 0.0, 28.57]], "symbols": ["W", "Se", "Se", "W", "Se", "Se", "W", "Se", "Se", "W", "Se", "Se", "W", "Se", "Se", "W", "Se", "Se", "W", "Se", "Se", "W", "Se", "Se", "W", "Se", "Se", "W", "Se", "Se", "W", "Se", "Se", "W", "Se", "Se", "W", "Se", "Se", "Te", "Te", "Te", "Te", "Te", "Te", "Te", "Te", "Te", "Ni", "Ni", "Ni", "Ni", "Ni", "Ni", "Ni", "Ni", "Ni", "Te", "Te", "Te", "Te", "Te", "Te", "Te", "Te", "Te", "Te", "Te", "Te", "Te", "Te", "Te", "Te", "Te", "Te", "Ni", "Ni", "Ni", "Ni", "Ni", "Ni", "Ni", "Ni", "Ni", "Te", "Te", "Te", "Te", "Te", "Te", "Te", "Te", "Te"], "positions_A": [[-7.711, -6.438, 19.875], [-7.711, -4.54, 21.548], [-7.701, -4.528, 18.214], [-9.36, -3.586, 19.883], [-9.368, -1.687, 21.557], [-9.346, -1.681, 18.225], [-11.008, -0.729, 19.882], [-11.012, 1.176, 21.549], [-11.008, 1.176, 18.214], [-6.056, -3.582, 19.893], [-6.058, -1.684, 21.573], [-6.05, -1.668, 18.25], [-7.709, -0.732, 19.91], [-7.721, 1.179, 21.57], [-7.708, 1.164, 18.245], [-9.363, 2.128, 19.888], [-9.365, 4.039, 21.546], [-9.361, 4.028, 18.21], [-4.408, -0.72, 19.913], [-4.41, 1.189, 21.573], [-4.427, 1.182, 18.249], [-6.069, 2.133, 19.909], [-6.067, 4.048, 21.556], [-6.071, 4.025, 18.224], [-7.715, 4.991, 19.882], [-7.705, 6.893, 21.551], [-7.707, 6.901, 18.217], [-1.11, -0.721, 19.884], [-1.109, 1.184, 21.548], [-1.124, 1.186, 18.214], [-2.766, 2.137, 19.892], [-2.766, 4.042, 21.55], [-2.77, 4.036, 18.215], [-4.418, 4.99, 19.882], [-4.411, 6.894, 21.546], [-4.412, 6.895, 18.209], [-6.058, 7.85, 19.884], [-6.049, 9.75, 21.56], [-6.067, 9.766, 18.23], [-2.21, 7.641, 14.735], [-4.924, 4.768, 14.736], [-1.087, 3.809, 14.731], [-7.693, 1.937, 14.711], [-3.818, 0.945, 14.707], [0.007, 0.01, 14.73], [-6.618, -1.91, 14.706], [-6.052, 8.55, 14.731], [-8.803, 5.709, 14.73], [-2.738, 5.408, 13.473], [-5.48, 2.547, 13.469], [-1.636, 1.592, 13.453], [-8.253, -0.302, 13.468], [-4.398, -1.278, 13.468], [-3.855, 9.211, 13.47], [-7.147, -4.128, 13.454], [-6.592, 6.34, 13.47], [-9.346, 3.5, 13.451], [-8.792, -2.527, 12.219], [-3.282, 3.189, 12.218], [-7.691, -6.344, 12.2], [-6.044, 0.322, 12.222], [-2.201, -0.633, 12.217], [-9.907, 1.278, 12.216], [-4.941, -3.503, 12.217], [-4.395, 6.986, 12.227], [-7.137, 4.124, 12.216], [-2.199, 7.618, 9.565], [-4.948, 4.761, 9.565], [-1.1, 3.809, 9.565], [-7.697, 1.904, 9.565], [-3.849, 0.952, 9.565], [0.0, 0.0, 9.565], [-6.598, -1.904, 9.565], [-6.048, 8.57, 9.565], [-8.797, 5.714, 9.565], [-2.749, 5.396, 8.318], [-5.498, 2.539, 8.318], [-1.649, 1.587, 8.318], [-8.247, -0.317, 8.318], [-4.398, -1.27, 8.318], [-3.849, 9.205, 8.318], [-7.147, -4.126, 8.318], [-6.598, 6.348, 8.318], [-9.346, 3.492, 8.318], [-8.797, -2.539, 7.05], [-3.299, 3.174, 7.05], [-7.697, -6.348, 7.05], [-6.048, 0.317, 7.05], [-2.199, -0.635, 7.05], [-9.896, 1.27, 7.05], [-4.948, -3.492, 7.05], [-4.398, 6.983, 7.05], [-7.147, 4.126, 7.05]]}}], "run_times": ["starting structure from the learned potential PET-MAD, 2 runs (30 to 93 atoms): 24 to 35 s each on 16 vCPUs (AMD EPYC).", "r²SCAN+rVV10 relaxation in our DFT code, 2 runs (30 to 93 atoms): 133 to 1,295 s each on 16 vCPUs (AMD EPYC).", "r²SCAN+rVV10 single point in our DFT code (30 atoms): 93 s on 16 vCPUs (AMD EPYC).", "r²SCAN+rVV10 single points on the whole and its two parts in our DFT code, 2 runs (30 to 93 atoms): 89 to 286 s each on 16 vCPUs (AMD EPYC).", "r²SCAN+rVV10 single point in our DFT code (93 atoms): 130 s on 60 vCPUs (AMD EPYC)."]}